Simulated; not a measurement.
{"formula": "Na5AsS4Cl2", "space_group": "Amm2", "property": "refractive index and optical absorption", "method": {"name": "r²SCAN+rVV10 by independent particles, moved to HSE06's gap, without excitons, local fields, phonons or spin–orbit coupling", "program": "dft", "known_error": "In our tests on 54 crystals with direct gaps over 1.2 eV, it missed the refractive index measured below the gap by 3% on average, while Abbe numbers were about a quarter too high, and absorption near the edge was often only half the measured."}, "notes": ["The onsets share the error of HSE06's gap. In our tests on 150 semiconductors to which it gave 1 to 4 eV, HSE06 missed the measured gap by 0.3 eV on average, and was up to about 1 eV too narrow in ionic ones.", "Coordinates of k are in the reciprocal axes of the conventional cell.", "The remaining notes are on the crystal's structure and ground state.", "The gap in r²SCAN+rVV10 is typically 20 to 30% too narrow, by our tests."], "values": {"refractive_index_at_long_wavelengths": 1.84, "electronic_permittivity": 3.4, "refractive_index_at_589_nm": 1.9, "refractive_index_at_589_nm_by_polarisation": {"along a": 1.87, "along b": 1.91, "along c": 1.92}, "birefringence_at_long_wavelengths": 0.035, "birefringence_at_589_nm": 0.044, "abbe_number": 21, "onset_of_direct_absorption_at_1_per_μm_eV": 3.73, "onset_above_band_gap_eV": 0.51, "onset_of_direct_absorption_at_10_per_μm_eV": 4.34, "direct_absorption_at_589_nm_per_μm": 0, "efficiency_of_an_ideal_solar_cell_0.5_μm_thick_by_direct_absorption_percent": 0.8}, "structure": {"cell": {"a": 8.071, "b": 10.726, "c": 6.689}, "sites": [["Na", "2a", 0, 0, 0], ["Na", "8f", 0.2543, 0.1957, 0.4852], ["As", "2b", 0.5, 0, 0.9718], ["S", "4c", 0.2826, 0, 0.78], ["S", "4e", 0.5, 0.1624, 0.1667], ["Cl", "4d", 0, 0.198, 0.2271]], "relaxed_in": "r²SCAN+rVV10", "starting_structure": "a calculated one, made by putting other elements into a structure from the Materials Project or the Crystallography Open Database and relaxing it with the learned potential PET-OMat"}, "ground_state": {"method": "r²SCAN+rVV10", "program": "dft", "energy_above_hull_meV_per_atom": 48, "magnetic_order": "none"}, "notes_on_the_results": {"notes": ["Every transition is moved up by 0.85 eV, which makes the least direct gap 3.25 eV, as in HSE06. The band gap in HSE06 is 3.22 eV, and without phonons nothing is absorbed between the two.", "The transition across r²SCAN+rVV10's least direct gap, at the zone-boundary point k = (0, 1, 0), is forbidden or nearly so: its Kane energy 2|p|²/m is under 0.01 eV. The first transition at that point whose mean Kane energy is 1 eV or more lies 2.58 eV higher.", "Direct absorption that is under 1 per μm, but can still matter in a thick piece, begins at the least direct gap of 3.25 eV.", "Some polarisation reaches 1 per μm at 3.61 eV, and at 4.01 eV all of them do, a spread of 0.40 eV. By axis, it is first reached at 3.81 eV along a, 4.01 eV along b and 3.61 eV along c.", "Up to 10 eV, the mean ε₂, smoothed by 0.1 eV, has peaks of 2.0 at 4.6 eV, 4.5 at 6.5 eV, 4.8 at 7.7 eV and 5.5 at 9.4 eV."]}, "run_times": {"this_property": ["HSE06 single point with band energies (12 atoms, 45 k-points, bands at 4 k-points): 34 s on 16 vCPUs (Intel Xeon).", "r²SCAN+rVV10 single point with independent-particle optics (12 atoms, 60 k-points, 30-point k-mesh for the optics, 103 bands, k·p interpolation between the k-points): 89 s on 4 vCPUs (Intel Xeon).", "r²SCAN+rVV10 single point with independent-particle optics (12 atoms, 60 k-points, 1 k-point for the optics, 21 empty bands): 50 s on 4 vCPUs (Intel Xeon).", "Together these used 18 vCPU-minutes."]}}